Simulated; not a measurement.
{"formula": "K3Sm2YSe6", "space_group": "C2/m", "property": "effective masses", "method": {"name": "r²SCAN+rVV10 without spin–orbit coupling or phonons, as the bare bands' conductivity masses, averaged over each edge's carriers at 300 K", "program": "Our DFT code and BoltzTraP2 26.3.1", "known_error": "We have no test with 4f electrons in the core, and in our tests against HSE06 with spin–orbit coupling, r²SCAN's mean masses were 8% off for the electrons of 12 semiconductors and 13% off for the holes of nine, which were mostly too light."}, "notes": ["A carrier's mass is the harmonic mean over directions.", "The distance to the next band is the least at one k-point, among the states within 0.1 eV of the edge.", "Real 4f levels, which are left out, can lie within the gap, and then take the place of a band edge.", "Coordinates of k are in the reciprocal axes of the conventional cell.", "The remaining notes are on the crystal's structure and ground state.", "Sm is calculated as trivalent, with its 4f electrons held in the core, so their moment and levels are left out. Its PAW file is pslibrary's, regenerated with an added f projector that was set by agreement with VASP.", "Sm's empty 4f level may really lie below the conduction band, and narrow the gap.", "The gap in r²SCAN+rVV10 is usually too narrow, unless a real 4f level lies inside it."], "structure": {"cell": {"a": 7.324, "b": 12.687, "c": 7.946, "beta": 107.9}, "sites": [["K", "2a", 0, 0, 0], ["K", "4g", 0, 0.3323, 0], ["Sm", "4h", 0, 0.1665, 0.5], ["Y", "2d", 0, 0.5, 0.5], ["Se", "4i", 0.2414, 0, 0.7107], ["Se", "8j", 0.2346, 0.3355, 0.7104]], "relaxed_in": "r²SCAN+rVV10", "starting_structure": "a calculated one from the Alexandria database"}, "values": {"electron_mass_mₑ": 0.53, "electron_masses_by_direction_mₑ": {"along b": 0.47, "along a": 0.47, "normal to the ab plane": 0.73}, "electron_density_of_states_mass_mₑ": 1.4, "effective_density_of_conduction_states_at_300_K_per_cm3": 4e+19, "conduction_bottom_at": "zone-boundary point k = (0, 1, 0)", "distance_to_the_next_conduction_band_eV": 0.37, "hole_mass_mₑ": 0.72, "hole_masses_by_direction_mₑ": {"along b": 0.52, "along a": 0.52, "normal to the ab plane": 2.8}, "hole_density_of_states_mass_mₑ": 1.4, "effective_density_of_valence_states_at_300_K_per_cm3": 4e+19, "valence_top_at": "Γ", "distance_to_the_next_valence_band_eV": 0.0}, "ground_state": {"method": "r²SCAN+rVV10", "program": "our DFT code", "energy_above_hull_meV_per_atom": 1, "magnetic_order_without_4f_moments": "none"}, "notes_on_the_results": {"notes": ["Two bands meet at the valence top, to within 5 meV."]}, "run_times": {"this_property": ["Our DFT code, r²SCAN+rVV10 single point with band energies, 6 runs (12 atoms, 30 k-points): from 12 s (bands at 53 k-points) to 28 s (bands at 320 k-points) on 16 vCPUs (Intel Xeon), summing to 2.3 min.", "BoltzTraP2, band interpolation and Boltzmann transport (12 atoms, 6 bands, 770 irreducible k-points): 32 s on 4 vCPUs (AMD EPYC).", "Together these used 39 vCPU-minutes."]}}